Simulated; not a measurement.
{"formula": "MgV2O6", "space_group": "C2/m", "property": "formation and cohesive energy", "units": {"formation energy": "eV per atom", "cohesive energy": "eV per atom"}, "notes": ["The measured volume is a single paper's, mostly at room temperature, and other papers' can differ from it by 1 or 2%.", "These energies are for 0 K, without zero-point motion, and without spin–orbit coupling unless their method names it.", "The starting structure is a measured one from the Crystallography Open Database, with 9 atoms in the primitive cell.", "The ground states with a U are in PBE+U (U = 2.4 eV on V).", "A method without structure_from relaxed the crystal itself. Its time sums all of its runs on this crystal, with any search of magnetic orders. A method with structure_from starts from that ground state, whose runs its time leaves out, and so does one with relaxed_again_from, which then relaxes the crystal by its own method. Runs on elements and free atoms, which many crystals share, are mostly left out too. Machines differ, so like runs' times can differ severalfold. K-points are counted before symmetry."], "caution": "Some of these results are doubtful; see the notes after them.", "calculated": {"learned potentials": [{"method": "PET-OMATPES (a learned potential that was trained on r²SCAN), at its own relaxed structure and not DFT's", "program": "UPET 0.3.1; MACE 0.3.16; ASE 3.30", "values": {"formation energy": -2.594}, "vCPU_hours": 1.1, "longest_run": "The learned potentials MACE-MPA-0, PET-MAD, PET-OMat and PET-OMATPES, relaxation in each (9 atoms): 80 s on 4 vCPUs (AMD EPYC)"}], "the local density approximation": [{"method": "LDA", "program": "our DFT code", "notes": ["Its PAW files were made for PBE, and in tests two programs' LDA formation energies typically differed by 0.01 eV per atom, and by 0.02 in oxides."], "values": {"formation energy": -2.746}, "vCPU_hours": 0.063, "longest_run": "Our DFT code, LDA relaxation (9 atoms, 80 k-points, 16 steps): 13 s on 4 vCPUs (AMD EPYC)"}], "GGAs": [{"method": "BLYP", "program": "our DFT code", "caution": "Some of these results are doubtful; see the notes after them.", "values": {"formation energy": -2.661}, "vCPU_hours": 0.14, "longest_run": "Our DFT code, BLYP relaxation (9 atoms, 64 k-points, 19 steps): 30 s on 4 vCPUs (AMD EPYC)"}, {"method": "PBE", "program": "VASP 6.6.1", "caution": "Some of these results are doubtful; see the notes after them.", "values": {"formation energy": -2.465}}, {"method": "PBE", "program": "our DFT code", "caution": "Some of these results are doubtful; see the notes after them.", "values": {"formation energy": -2.464}, "vCPU_hours": 0.062, "longest_run": "Our DFT code, PBE relaxation (9 atoms, 72 k-points, 13 steps): 10 s on 4 vCPUs (AMD EPYC)"}, {"method": "PBEsol", "program": "our DFT code", "values": {"formation energy": -2.494}, "vCPU_hours": 0.078, "longest_run": "Our DFT code, PBEsol relaxation (9 atoms, 80 k-points, 11 steps): 9 s on 4 vCPUs (AMD EPYC)"}, {"method": "PBEsol", "program": "VASP 6.6.1", "values": {"formation energy": -2.501}}, {"method": "revPBE", "program": "our DFT code", "caution": "Some of these results are doubtful; see the notes after them.", "values": {"formation energy": -2.376}, "vCPU_hours": 0.11, "longest_run": "Our DFT code, revPBE relaxation (9 atoms, 80 k-points, 8 steps): 14 s on 4 vCPUs (AMD EPYC)"}, {"method": "RPBE", "program": "our DFT code", "caution": "Some of these results are doubtful; see the notes after them.", "values": {"formation energy": -2.381}, "vCPU_hours": 0.1, "longest_run": "Our DFT code, RPBE relaxation (9 atoms, 72 k-points, 15 steps): 12 s on 4 vCPUs (AMD EPYC)"}], "GGAs with dispersion forces": [{"method": "BEEF-vdW", "program": "VASP 6.6.1", "caution": "Some of these results are doubtful; see the notes after them.", "values": {"formation energy": -2.5}}, {"method": "optB86b-vdW", "program": "VASP 6.6.1", "values": {"formation energy": -2.612}}, {"method": "optB88-vdW", "program": "VASP 6.6.1", "values": {"formation energy": -2.704}}, {"method": "PBE+D3", "program": "our DFT code", "values": {"formation energy": -2.445}, "vCPU_hours": 0.066, "longest_run": "Our DFT code, PBE+D3 relaxation (9 atoms, 80 k-points, 15 steps): 13 s on 4 vCPUs (AMD EPYC)"}, {"method": "rev-vdW-DF2", "program": "VASP 6.6.1", "values": {"formation energy": -2.6}}, {"method": "revPBE+D3", "program": "our DFT code", "values": {"formation energy": -2.318}, "vCPU_hours": 0.072, "longest_run": "Our DFT code, revPBE+D3 relaxation (9 atoms, 80 k-points, 14 steps): 13 s on 4 vCPUs (AMD EPYC)"}, {"method": "rVV10", "program": "VASP 6.6.1", "values": {"formation energy": -2.636}}, {"method": "vdW-DF-cx", "program": "VASP 6.6.1", "values": {"formation energy": -2.547}}, {"method": "vdW-DF2", "program": "VASP 6.6.1", "caution": "Some of these results are doubtful; see the notes after them.", "values": {"formation energy": -2.809}}, {"method": "vdW-DF3-opt2", "program": "VASP 6.6.1", "values": {"formation energy": -2.632}}, {"method": "BEEF-vdW, with its ensemble's spread", "program": "VASP 6.6.1", "relaxed_again_from": "r²SCAN", "uncertainty_of_the_calculation": {"formation energy": 0.24}, "values": {"formation energy": -2.5}}], "meta-GGAs": [{"method": "LAK", "program": "VASP 6.6.1", "values": {"formation energy": -2.708}, "notes_on_the_results": {"notes": ["Its formation energy is from hcp Mg (space group P6_3/mmc), bcc V (space group Im-3m, antiferromagnetic in LAK, unlike the real metal) and O₂ molecules."]}}, {"method": "MS2", "program": "VASP 6.6.1", "values": {"formation energy": -2.516}}, {"method": "revTPSS", "program": "VASP 6.6.1", "notes": ["In our tests this functional took one or more elements, which it isn't run on, to energies that seem too low by over 0.1 eV per atom. A compound could do the same."], "values": {"formation energy": -2.42}}, {"method": "r²SCAN", "program": "our DFT code", "values": {"formation energy": -2.663, "cohesive energy": 5.78}, "vCPU_hours": 0.1, "longest_run": "Our DFT code, r²SCAN single point with band energies (9 atoms, 108 k-points, bands at 180 k-points): 12 s on 4 vCPUs (AMD EPYC)"}, {"method": "r²SCAN", "program": "VASP 6.6.1", "values": {"formation energy": -2.678, "cohesive energy": 5.77}}, {"method": "r²SCAN", "program": "ABINIT 10.8.3", "notes": ["With this program's PAW files, the formation energies of some oxides, nitrides and fluorides lay 0.04 to 0.07 eV per atom from another program's in tests."], "values": {"formation energy": -2.628}}, {"method": "r²SCAN+D3", "program": "our DFT code", "values": {"formation energy": -2.667}, "vCPU_hours": 0.088, "longest_run": "Our DFT code, r²SCAN+D3 relaxation (9 atoms, 80 k-points, 16 steps): 16 s on 4 vCPUs (AMD EPYC)"}, {"method": "r²SCAN+D4", "program": "our DFT code", "values": {"formation energy": -2.708}, "vCPU_hours": 0.091, "longest_run": "Our DFT code, r²SCAN+D4 relaxation (9 atoms, 80 k-points, 16 steps): 18 s on 4 vCPUs (AMD EPYC)"}, {"method": "r²SCAN+rVV10", "program": "our DFT code", "values": {"formation energy": -2.704, "cohesive energy": 5.9}, "vCPU_hours": 0.072, "longest_run": "Our DFT code, r²SCAN+rVV10 relaxation (9 atoms, 80 k-points, 15 steps): 13 s on 4 vCPUs (AMD EPYC 9R45)"}, {"method": "SCAN", "program": "VASP 6.6.1", "values": {"formation energy": -2.705}, "notes_on_the_results": {"notes": ["Its formation energy is from hcp Mg (space group P6_3/mmc), bcc V (space group Im-3m, ferromagnetic in SCAN, unlike the real metal) and O₂ molecules."]}}], "functionals with a Hubbard U": [{"method": "PBE+U", "program": "our DFT code", "is_fitted_to_such_measurements": true, "notes": ["The reference energies of O₂, F₂, Cl₂ and each metal with a U, and most values of U, were fitted to measured formation enthalpies, which may have included this crystal's."], "caution": "Some of these results are doubtful; see the notes after them.", "values": {"formation energy": -2.553}, "vCPU_hours": 0.084, "longest_run": "Our DFT code, PBE+U relaxation (9 atoms, 80 k-points, 10 steps): 12 s on 4 vCPUs (AMD EPYC)"}], "hybrid functionals": [{"method": "HSE06", "program": "our DFT code", "caution": "Some of these results are doubtful; see the notes after them.", "values": {"formation energy": -2.531}, "vCPU_hours": 0.38, "longest_run": "Our DFT code, HSE06 relaxation (9 atoms, 30 k-points, 13 steps): 32 s on 16 vCPUs (Intel Xeon)", "notes_on_the_results": {"notes": ["Its formation energy is from hcp Mg (space group P6_3/mmc), bcc V (space group Im-3m, ferromagnetic in the lowest state that our search found in HSE06, unlike the real metal; the moments lower it by about 35 meV per atom) and O₂ molecules."]}}, {"method": "HSE06+D3", "program": "our DFT code", "values": {"formation energy": -2.478}, "vCPU_hours": 0.2, "longest_run": "Our DFT code, HSE06+D3 relaxation (9 atoms, 60 k-points, 8 steps): 14 s on 16 vCPUs (AMD EPYC 9R45)", "notes_on_the_results": {"notes": ["Its formation energy is from hcp Mg (space group P6_3/mmc), bcc V (space group Im-3m, ferromagnetic in the lowest state that our search found in HSE06+D3, unlike the real metal; the moments lower it by about 35 meV per atom) and O₂ molecules."]}}, {"method": "HSEsol", "program": "our DFT code", "caution": "Some of these results are doubtful; see the notes after them.", "values": {"formation energy": -2.578}, "vCPU_hours": 3.8, "longest_run": "Our DFT code, HSEsol relaxation (9 atoms, 30 k-points, 33 steps): 13 min on 16 vCPUs (Intel Xeon)", "notes_on_the_results": {"notes": ["Its formation energy is from hcp Mg (space group P6_3/mmc), bcc V (space group Im-3m, ferromagnetic in the lowest state that our search found in HSEsol, unlike the real metal) and O₂ molecules."]}}, {"method": "r²SCAN0", "program": "our DFT code", "values": {"formation energy": -2.663}, "vCPU_hours": 0.22, "longest_run": "Our DFT code, r²SCAN0 relaxation (9 atoms, 30 k-points, 9 steps): 18 s on 16 vCPUs (AMD EPYC)", "notes_on_the_results": {"notes": ["Its formation energy is from hcp Mg (space group P6_3/mmc), bcc V (space group Im-3m, ferromagnetic in the lowest state that our search found in r²SCAN0, unlike the real metal) and O₂ molecules."]}}], "the RPA": [{"method": "RPA", "program": "VASP 6.6.1", "structure_from": "r²SCAN", "uncertainty_of_the_calculation": {"formation energy": 0.03}, "notes": ["The RPA's orbitals, r²SCAN's and not PBEsol's, were chosen here partly because they matched measured energies and volumes slightly better, in tests that may have included this crystal."], "values": {"formation energy": -2.51}}], "quantum Monte Carlo and coupled clusters": [{"method": "diffusion Monte Carlo", "program": "QMCPACK 4.4.0; Quantum ESPRESSO 7.5", "structure_from": "r²SCAN", "uncertainty_of_the_calculation": {"cohesive energy": 0.09}, "notes": ["In our tests, compounds of V, Cr and Fe were bound too weakly, by up to 2.4 eV for each such atom, so the cohesive energy of MgV₂O₆ may be up to 0.53 eV per atom too low, beyond its error."], "values": {"cohesive energy": 5.51}}]}, "without_a_value": [{"methods": ["AM05 in VASP"], "why": "It ran, and gave no value of this that we count. Its report says: Elemental O couldn't be calculated in AM05, so there is no formation energy."}, {"methods": ["r²SCAN-L in VASP"], "why": "Our set-up doesn't run it."}, {"methods": ["OFR2 in VASP"], "why": "Our set-up doesn't run it."}, {"methods": ["AFQMC on cohesion, on r²SCAN in our DFT code"], "why": "It gave no result. Our DFT code calculated the energy by auxiliary-field quantum Monte Carlo (AFQMC) for the structure that r²SCAN relaxed, in a supercell of 9 atoms at one k-point, with a basis made from PBEsol's orbitals. VASP carried it to the infinite crystal by the random-phase approximation (RPA) on Hartree–Fock orbitals. There is no value, since the walk, which has no constraint, lost its mean phase in this supercell, so that its energy may be off by more than its error. Its energies give a cohesive energy of 5.60 ± 0.16 eV per atom, which is too unsure to count as a value. On the same structure, Hartree–Fock gives 2.37 eV per atom, and with the RPA's correlation on its orbitals it gives 4.83."}], "notes_on_the_results": {"notes_on_several_methods": [{"methods": ["BLYP", "PBE", "revPBE", "RPBE", "BEEF-vdW", "vdW-DF2", "PBE+U", "HSE06", "HSEsol"], "note": "Its relaxation moved far from the starting structure, so its bonding may differ from the real crystal's."}]}}